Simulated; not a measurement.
{"formula": "Nd2CuO4", "space_group": "I4/mmm", "property": "a calculation that gave no result", "of": "the optical frequencies, with the atoms that move in each", "method": {"name": "lattice dynamics at Γ, starting from the crystal as relaxed in MS2", "program": "VASP 6.6.1", "in_general": "The harmonic frequencies at the zone centre of the primitive cell are calculated in the ground state's own method and magnetic order, for a metal or an insulator. They leave out the longitudinal shift, anharmonicity and the rest of the zone, so they can't show that a crystal is stable. Against 15 or more crystals' measurements, r²SCAN's and HSE06's highest frequency was typically 2 or 3% off, more if soft. Our DFT code gives the force constants, or VASP the forces on displaced atoms, from which our own scripts take them. The scripts impose the crystal's symmetry and the acoustic sum rule, and find the modes.", "caveats": ["Our PAW files hold the 4f electrons of Nd in the core, as those of a trivalent ion, so its 4f moments and levels are left out unless a method treats that shell by name."]}, "notes": ["Its times may leave out other runs that it had begun."], "structure": {"cell": {"a": 3.934, "c": 12.183}, "sites": [["Nd", "4e", 0, 0, 0.3506], ["Cu", "2a", 0, 0, 0], ["O", "4c", 0, 0.5, 0], ["O", "4d", 0, 0.5, 0.25]], "relaxed_in": "MS2", "starting_structure": "a measured one from the Crystallography Open Database"}, "notes_on_the_results": {"notes": ["The electrons settled in another magnetic state."]}, "run_times": {"this_calculation": ["VASP, MS2 forces in one displaced cell for Γ phonons (14 atoms, 128 k-points, spin-polarised): 10 min on 16 vCPUs (AMD EPYC)."]}}